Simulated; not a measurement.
{"formula": "CeRhIn5", "space_group": "P4/mmm", "property": "relaxed structure and ground state", "method": {"name": "r²SCAN0", "program": "dft", "in_general": "The crystal is relaxed with density functional theory in a plane-wave PAW code, using r²SCAN0, a hybrid of r²SCAN with a quarter of exact exchange, with spin. DFT starts from a learned potential's guess (PET-MAD or PET-OMat) where that lies near the starting structure, and from the starting structure too where the guess goes far. A few collinear magnetic orders are tried wherever a moment survives, and the relaxation keeps the starting symmetry unless such an order lowers it. All this is at 0 K, for perfectly ordered crystals, without zero-point energy, spin–orbit coupling, a Hubbard U or long-range dispersion forces. Here r²SCAN relaxes each crystal first and searches its magnetic orders. r²SCAN0 then relaxes it again on a coarser k-mesh, and its energy is corrected to the usual mesh by the change that r²SCAN shows between the two. In HSE06, where we tested it, that leaves an error of about 2 meV per atom in an insulator, and up to 20 in a metal. Where both functionals give a crystal no moments and a gap of over 0.15 eV, and r²SCAN shows that the coarser mesh displaces its structure, that is corrected in the same way.", "caveats": ["Elemental Ce has several states of the f electrons in r²SCAN0, and we haven't checked that the lowest is found. So a formation energy is less sure than usual."]}, "notes": ["Ce's 4f electrons are in the valence. Functionals often place such levels poorly, and we haven't tested r²SCAN0 on them.", "Elemental Ce has several states of the f electrons in r²SCAN0, and we haven't checked that the lowest is found. So a formation energy is less sure than usual."], "structure": {"cell": {"a": 4.661, "c": 7.539}, "sites": [["Ce", "1a", 0, 0, 0], ["Rh", "1b", 0, 0, 0.5], ["In", "1c", 0.5, 0.5, 0], ["In", "4i", 0, 0.5, 0.3057]], "relaxed_in": "r²SCAN0", "starting_structure": "a calculated one from the Materials Project", "before_relaxation": {"space_group": "P4/mmm", "cell": {"a": 4.696, "c": 7.536}, "sites": [["Ce", "1a", 0, 0, 0], ["Rh", "1b", 0, 0, 0.5], ["In", "1c", 0.5, 0.5, 0], ["In", "4i", 0, 0.5, 0.3048]]}}, "values": {"volume_Å3_per_atom": 23.4, "density_g_per_cm3": 8.28, "formation_energy_eV_per_atom": -0.749, "band_gap_eV": 0.0, "magnetic_order": "ferrimagnetic", "net_spin_moment_μB_per_formula_unit": 0.03, "largest_atomic_spin_moment_μB": 1.02}, "notes_on_the_results": {"notes": ["Relaxed CeRhIn₅: space group P4/mmm, 7 atoms in the primitive cell, 23.40 Å³ per atom, 8.28 g/cm³", "Neighbours: Ce has 12 In (8 at 3.28 and 4 at 3.30 Å). Rh has 8 In at 2.75 Å [cube]. In1 has 8 In at 3.28 Å and 4 Ce at 3.30 Å [cuboctahedron]. In2 has 2 Rh at 2.75 Å, 7 In (1 at 2.93, 2 at 3.28 and 4 at 3.30 Å) and 2 Ce at 3.28 Å. The shortest Ce–Rh distance is 3.77 Å.", "Formation energy: −0.749 eV per atom, from distorted fcc Ce (space group I4/mmm, ferromagnetic in the lowest state that our search found in r²SCAN0), fcc Rh (space group Fm-3m) and tetragonal In (space group I4/mmm).", "Magnetism: undecided, since r²SCAN0 can't rank its best parallel and opposed orders. The results here are for the one that is ferrimagnetic, with a net moment of 0.03 μB per formula unit (μ₀M = 0.002 T). Spins are opposed in all of the Ce–Ce pairs at 4.66 Å and in none at 6.59 Å. The moments within atomic spheres, whose radii are about 0.4 of each atom's shortest bond and so grow with it, are Ce ±1.02 μB. r²SCAN searched the magnetic orders from seven collinear starts, and its best with opposed spins was then relaxed in r²SCAN0, as were parallel spins. In r²SCAN0 it lies 128 meV per Ce below them, give or take 350 on these k-meshes, which is too little to rank them. The order that can't be ranked against this one has a net moment. In r²SCAN itself, the best order with opposed spins lies 11.6 meV per Ce below parallel spins.", "r²SCAN0 began from r²SCAN's result, and ran on a coarser k-mesh. r²SCAN doesn't end in one state on that mesh and on the usual one, so it can't correct the energy for that mesh, which may leave it off by up to 50 meV per atom.", "r²SCAN had relaxed the crystal to 23.62 Å³ per atom.", "Band gap (r²SCAN0): none, so it is a metal."]}, "run_times": {"this_calculation": ["r²SCAN single point, 12 runs: from 23 s (7 atoms, 64 k-points, spin-polarised) to 13 min (14 atoms, 128 k-points, spin-polarised, light settings) on 4 vCPUs, summing to 58 min.", "r²SCAN single point, 3 runs (14 atoms, spin-polarised): from 56 s (256 k-points) to 5.9 min (288 k-points) on 16 vCPUs, summing to 7.9 min.", "r²SCAN relaxation (7 atoms, 256 k-points, spin-polarised, 5 steps): 2.0 min on 16 vCPUs (AMD EPYC).", "r²SCAN0 single point, 4 runs (spin-polarised): from 3.0 min (7 atoms, 64 k-points) to 8.7 min (14 atoms, 32 k-points) on 16 vCPUs, summing to 20 min.", "PBEsol+U single point, 4 runs (spin-polarised): from 10 s (7 atoms, 18 k-points) to 23 s (14 atoms, 9 k-points) on 4 vCPUs (Intel Xeon), summing to 60 s.", "PBEsol+U search for the lowest filling of the orbitals, 2 runs (spin-polarised, light settings): 15 s (7 atoms, 18 k-points) and 28 s (14 atoms, 9 k-points) on 4 vCPUs (Intel Xeon).", "r²SCAN0 relaxation, 2 runs (spin-polarised, 4 steps): 2.8 min (7 atoms, 64 k-points) and 11 min (14 atoms, 32 k-points) on 16 vCPUs (AMD EPYC).", "Together these used 16 vCPU-hours."]}}